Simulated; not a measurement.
{"formula": "TiSiO4", "space_group": "F-43m", "property": "point defect", "of": {"defect": "interstitial H"}, "method": {"name": "HSE06 supercell at one k-point, with the atoms held where r²SCAN left them after a search in PBEsol, and corrected for its size", "program": "VASP 6.6.1, with our DFT code for the band gap and the permittivities, and pydefect 0.10.1 for the correction"}, "notes": ["Charges from +1 to −1 were calculated, in a supercell of 48 atoms whose images lie 11.2 Å apart. There, at one mean-value k-point, away from Γ, VASP relaxed ten defect structures with PBEsol, and then, with r²SCAN, the best at each charge that the defect held. A relaxation stops, often at its first step in the second functional, once it is predicted to gain under 4 meV more in the first or 8 meV in the second, and that gain is counted. One that runs out of steps may have up to 50 meV left. The size correction (after Kumagai and Oba) uses a static permittivity of 4.7.", "Only its likeliest places were calculated, so a lower one may have been missed. Only the nearest neighbours are listed, so longer bonds may be left out.", "In such a compound of Ti, HSE06's gap may be too wide as well as too narrow, and the levels' depths err with it.", "The remaining notes are on the crystal's structure and ground state.", "In a wide-gap oxide of Ti, V, Nb, Ta, Mo or W, the gap in r²SCAN is typically 0 to 15% below the measured edge of absorption, by our tests."], "structure": {"cell": {"a": 7.89}, "sites": [["Ti", "4a", 0, 0, 0], ["Si", "4c", 0.25, 0.25, 0.25], ["O", "16e", 0.1316, 0.1316, 0.1316]], "relaxed_in": "r²SCAN", "starting_structure": "a calculated one from the Alexandria database"}, "values": {"host_band_gap_eV": 5.86, "stable_charges": [1, 0, -1], "transition_levels": [{"charges": "+1/0", "above_valence_band_eV": 3.85, "below_conduction_band_eV": 2.01}, {"charges": "0/-1", "above_valence_band_eV": 5.16, "below_conduction_band_eV": 0.69}]}, "ground_state": {"method": "r²SCAN", "program": "our DFT code", "energy_above_hull_meV_per_atom": 85, "magnetic_order": "none"}, "notes_on_the_results": {"notes": ["VASP then ran HSE06 on three of the defect's structures and on the perfect cell, with the atoms held. Those are the states that were stable in r²SCAN or might become so, and the hybrid hasn't tested any other charge. The valence-band top is the perfect cell's highest level, moved by r²SCAN's step from its k-point to the true top, and the gap of 5.9 eV is HSE06's by our DFT code.", "As the Fermi level rises through the gap, the defect's charge goes from +1 to 0, then −1. (+1/0) lies 3.85 eV above the valence-band top and 2.01 eV below the conduction-band bottom. (0/−1) lies 5.16 eV above the valence-band top and 0.69 eV below the conduction-band bottom.", "Counting from the valence-band top, the study from r²SCAN's energies, in the same gap, has (+1/0) at 4.15 eV; (0/−1) at 4.70 eV.", "At a charge of +1, it has 1 O at 0.99 Å. At a charge of 0, with one unpaired electron and 94% of the atoms' spin on one Ti, it has 1 O at 0.98 Å. At a charge of −1, it has 1 Si at 1.54 Å."], "on_the_method": {"known_error": "This sort of defect wasn't checked systematically, but donors' levels deeper than 0.1 eV were 0.3 eV from measured ones on average, and anion vacancies' 0.5 eV."}}, "run_times": {"this_property": ["Our DFT code, r²SCAN single point (6 atoms, 4×4×4 k-mesh): 4 s on 4 vCPUs (AMD EPYC).", "Our DFT code, HSE06 single point (6 atoms, 4×4×4 k-mesh): 13 s on 16 vCPUs (AMD EPYC).", "Our DFT code, r²SCAN single point with band energies (6 atoms, 6×6×6 k-mesh, bands at 4 k-points): 5 s on 4 vCPUs (AMD EPYC).", "Our DFT code, r²SCAN DFPT Γ-point phonons, permittivity and Born charges with their ground state (6 atoms, 4×4×4 k-mesh, further k-points of its own for the field's response): 20 s on 4 vCPUs (AMD EPYC).", "pydefect, finite-size charge corrections, 12 runs: 2 s each on 4 vCPUs (AMD EPYC), summing to 24 s.", "Its runs, timed or not, include those on the perfect crystal, and the semilocal search for the defect's structures."]}}